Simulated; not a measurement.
{"fragment": "tmeda", "formula": "C6H16N2", "abbreviations": {"tmeda": "tetramethylethylenediamine, C6H16N2"}, "face": "NiSi(010)", "about": "Part of a network of reactions for the thermal atomic layer deposition of NiSi on itself. The slab was cut from the crystal at rev-vdW-DF2's lattice (a = 5.156, b = 3.364, c = 5.600 Å), and is 6.7 Å thick, with its lowest 40% of atoms held and Ni and Si outermost. In rev-vdW-DF2 its surface energy is 16% above that of the lowest face that was tried, (111), at chemical potentials midway between those of the film's equilibria with its two neighbouring solids. In rev-vdW-DF2's tests of this slab with Cl, CO and an adatom, a finer k-mesh than the energies' moved an energy of adsorption by up to 0.01 eV (0.9%), a wider cell (where the site was the same) by 0.05 eV (3.9%), and more held layers by 0.03 eV (2.3%), where the percentages are of those energies' mean size. Large adsorbates in the wide cell also shift the top atoms sideways, by up to 0.5 Å, which those tests don't cover. ", "method": "Plane-wave PAW DFT. rev-vdW-DF2 made the structures and vibrations, from starts that learned potentials proposed, and r²SCAN+rVV10, optB88-vdW and RPBE are single points on those structures. optB88-vdW is close kin to rev-vdW-DF2, so their agreement shows little, and RPBE has no dispersion, so it binds large fragments too weakly. A star marks what is adsorbed. Each fragment is alone in its cell on a clean face, where a film that grows is crowded and rough. Energies are electronic, with no zero-point energy unless they say so. The slab is Ni40Si40, with its lowest 32 atoms held, in a cell of 1.16 nm² by 25 Å, with a dipole correction. Its k-mesh is 2×2 shifted for structures and 3×3 shifted for energies, which are extrapolated from a Gaussian smearing of 0.2 eV. Each energy had a search for lower electronic states. rev-vdW-DF2's also tested for a magnet, and the other methods have spin only where it found one. Free molecules and solids were relaxed in rev-vdW-DF2 too, in cells and meshes of their own, and each method has one cutoff for them and the slab. Atoms count as bonded within 1.22 times the sum of their covalent radii plus 0.1 Å, and hollows of different stacking aren't told apart. Wavenumbers are with the slab held still, so by the reduced mass the stretch of a bond to one of its atoms is too low, by up to about half where that atom is much the lighter.", "search": "The learned potential PET-MAD relaxed 112 starts, which were made by docking it at random sites. It then tried 96 changes to the lowest. Another learned potential relaxed 144 more starts. DFT relaxed 5 of the proposed structures.", "known_errors": ["Against 9 binding energies of H, O and small molecules on Ru, Rh and Ir, derived from measurements, the mean absolute error was 0.33 eV (29% of the mean size) in rev-vdW-DF2, 0.49 (43%) in r²SCAN+rVV10, 0.33 (29%) in optB88-vdW and 0.29 (25%) in RPBE. In rev-vdW-DF2, all of them were too strong. RPBE's error is mostly that of NH₃ and two alkanes, which it binds too weakly or not at all. In rev-vdW-DF2, 7 differences between them of over 0.2 eV (0.61 on average) were 25% off, and 100% had the right sign. So rev-vdW-DF2 missed our pass mark (0.2 eV and 25%, with differences under 50% off and 85% right in sign). Trends between faces are barely tested. No measured case had a halogen, a precursor or a large ligand, or was on Mo or a compound.", "A random 75 early fragments were searched again, about three times as hard and from another seed. In rev-vdW-DF2 that found a state over 0.1 eV lower (3% of a mean formation energy) in 6 of them, by at most 0.8 eV. The larger ones among them had had about 50 to 65 starts on PET-MAD, where later ones have 112."], "in_rev-vdW-DF2": {"bonded": "N to 1 Si (×2)", "bonds_to_the_slab_Å": {"N5–Si(s)": [2.16], "N16–Si(s)": [2.21]}, "own_bonds_Å": {"C1–N5": 1.49, "N5–C6": 1.48, "N5–C10": 1.49, "C10–C13": 1.53, "C13–N16": 1.48, "N16–C17": 1.48, "N16–C21": 1.49}, "bader_charge_e": -0.04, "bader_charges_e": {"C1": 0.27, "N5": -1.06, "C6": 0.27, "C10": 0.28, "C13": 0.29, "N16": -1.04, "C17": 0.27, "C21": 0.27}, "work_function_eV": {"clean": 5.01, "with_it": 3.05}, "largest_move_of_a_slab_atom_Å": 0.26, "wavenumbers_cm-1": "77 82 87 132 138 152 183 219 228 249 262 275 307 314 321 348 431 443 456 490 507 782 795 847 976 983 993 1005 1044 1054 1068 1083 1120 1133 1164 1167 1219 1227 1272 1305 1337 1371 1377 1392 1402 1406 1410 1412 1419 1422 1427 1432 1436 1441 1454 1457 2875 2888 2893 2893 2908 2910 2924 2943 2971 2974 2991 2995 3002 3004 3020 3030", "poses_and_their_eV_above_it_on_the_structures_mesh": [["N to 1 Si (×2)", 0.0], ["N to 1 Ni; N to 1 Si", 0.02], ["N to 1 Ni; N to 1 Si", 0.07], ["N to 1 Si", 0.13], ["N to 1 Si (×2)", 0.16]]}, "run_times": ["a search for a fragment's poses with the learned potential PET-MAD (104 atoms): 955 s on 16 vCPUs (AMD EPYC).", "relaxations with a learned potential, and not DFT (104 atoms): 36 s on one shared H100.", "rev-vdW-DF2 relaxation of a slab, 6 runs (80 to 104 atoms): 40 to 296 s each on 16 vCPUs (AMD EPYC, Intel Xeon).", "rev-vdW-DF2 single point on a slab, with a search for lower electronic states, 4 runs (80 to 104 atoms): 38 to 545 s each on 16 vCPUs (AMD EPYC, Intel Xeon).", "r²SCAN+rVV10 single point on a slab, with a search for lower electronic states, 2 runs (80 to 104 atoms): 317 to 477 s each on 16 vCPUs (Intel Xeon).", "optB88-vdW single point on a slab, with a search for lower electronic states, 2 runs (80 to 104 atoms): 35 to 194 s each on 16 vCPUs (AMD EPYC, Intel Xeon).", "RPBE single point on a slab, with a search for lower electronic states, 2 runs (80 to 104 atoms): 28 to 78 s each on 16 vCPUs (AMD EPYC, Intel Xeon).", "rev-vdW-DF2 force constants of an adsorbate by finite differences in the DFT code, 4 runs (104 atoms): 457 to 711 s each on 16 vCPUs (AMD EPYC)."]}